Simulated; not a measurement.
{"film": "amorphous In–Ga–Zn oxide (In:Ga:Zn = 1:4:1)", "defect": "one added H", "method": "Plane-wave PAW DFT in VASP 6.6.1, with the potentials In_d, Ga_d_GW, Zn, O and H, at 450 eV, in a periodic amorphous cell of about 72 metal atoms, made self-consistent at the one k-point (¼, ¼, ¼). Each run begins with a rough one in PBEsol, which in a charged cell gives a BRMIX warning, as it starts from neutral atoms. Every run is a single point at a structure that r²SCAN relaxed in our DFT code, in a cell that a learned potential had quenched. A defect's structure is a minimum from a search about one site. It needn't be the lowest there, nor its charge the stable one. The cell has one defect for about 100 O, and a uniform background cancels any charge. Its O are matched to the perfect film's by the least movement, which also names any vacant site, and a distance from the defect is from the nearest of that site and its H. The O K edge is the absorption of X-rays by one O's 1s electron, in the dipole approximation, as the mean of three polarisations. The cell is made self-consistent, without spin, with a whole 1s electron or half of one taken from that O and from the cell, in the meta-GGA r²SCAN or LAK. With that density held, the empty levels are found at four special k-points. A line's energy is its level, plus the cost in total energy of the whole hole in the same functional, plus one constant for each method, which puts crystalline ZnO's highest peak at 537.6 eV, the median of seven published spectra, which span 1.1 eV. Lines are Gaussians, 1 eV wide at half height, and there are no vibrations or excitations of a second electron. Everything is for 528 to 548 eV. The edge is where the cross-section first reaches 0.25 Mb, the mean energy is weighted by it, and a peak is a maximum that stands out by 3% of the highest. An initial-state shift is the depth of r²SCAN's 1s level with no hole, less the mean in the perfect cell. For that, the levels of the half of the atoms that lie furthest from the defect are aligned with the perfect cell's. The O is the hydroxyl's, or at a vacancy the one within 4 Å whose level the vacancy changes most, up or down. It's compared with the O at the same site of the perfect film. A film's spectrum would be the mean over all its O. The initial-state shifts aren't corrected for the charged defect's periodic images or background. In, Ga and Zn count as bonded to O within 2.65, 2.35 and 2.5 Å, and to H within 2.45, 2.2 and 2.25, and H to O within 1.3.", "film's_making": "The film is modelled by 8 cubic, periodic and stoichiometric cells of 174 atoms, with no surface and no hydrogen of their own. A learned potential cooled each from a melt, at 10 K/ps from 1,900 to 700 K, at no pressure. r²SCAN relaxed the cells to zero pressure, though a cube keeps a shear stress of about 1 GPa, and aged them: it put a vacancy (neutral, and +2) or a proton at each O, or a hydride beside each metal atom, relaxed, undid that and relaxed again, and kept any form that was over 0.04 eV lower with no O–O or metal–metal bond. A wider search can still find lower ones. A sputtered or ALD film isn't made so, and its structure may differ.", "known_errors": "At three sites in r²SCAN with a whole hole, a 3×3×3 mesh in place of the four k-points changed the cross-section by 1% on average, and moved the edge and peaks by at most 0.1 eV, though a faint peak can come or go. No larger cell was tried, and no second code has repeated a spectrum.", "lab_check": "Six measured peaks of crystalline β-Ga₂O₃, In₂O₃ and Mg(OH)₂ were compared with our nearest ones. On the scale that we had fixed beforehand, from the highest peaks of ZnO and MgO, r²SCAN's with a whole hole were 1.0 eV off on average, or 30% of the peaks' spacing, which misses our bar of 15%. That matched different peaks of MgO, so after seeing the spectra we set the scale here on ZnO alone. On it the miss is 0.5 eV (15%) with a whole hole in either functional, which is no fresh test. Half a hole does as well on the oxides, but gives no separate first peak in the hydroxide. The heights weren't checked, and we found no measured spectrum of a film like these or of a defect.", "series": "O K edges: added H atoms in amorphous In–Ga–Zn oxide (In:Ga:Zn = 1:4:1)", "cell": {"name": "cell 2, site 164", "atoms_with_no_defect": "In12 Ga48 Zn12 O102", "side_Å": 12.82, "film's_density_g/cm³": 5.53}, "charge": "+1", "hydrogen_is": "a hydroxyl", "atoms_within_4_Å_of_the_defect_or_described_below,_by_their_numbers_in_this_cell,_xyz_in_Å": "H 174: 0.00 0.00 0.00; O 154: 0.82 -0.53 0.16; O 79: -0.70 1.47 -0.51; Ga 26: 0.96 1.69 -1.40; Ga 12: 1.80 0.67 1.61; Ga 52: -1.78 0.65 -1.78; Ga 33: 1.76 -1.22 -1.47; O 92: 0.11 1.11 2.37; In 1: 0.20 -1.97 1.79; O 96: -1.28 -2.45 0.44; O 164: -0.17 0.46 -2.80; O 124: 2.07 2.18 0.24; In 4: -1.28 2.39 1.41; O 170: 2.49 0.56 -1.80; O 88: -2.60 -1.02 -1.60; O 137: 0.43 -2.29 -2.32; O 109: 1.73 -0.91 2.77; O 83: -2.88 1.14 1.48; O 147: -1.29 -1.21 3.04; O 143: 2.62 -2.42 -0.32; O 86: 3.50 0.03 0.86; Ga 13: -0.27 -1.13 -3.72; In 10: -0.83 -3.66 -1.15; In 5: -3.34 -2.10 0.12", "O": "atom 154", "is": "a hydroxyl's O", "neighbours_(and_how_many_O_each_metal_has)": "Ga at 2.01 Å (5 O), Ga at 2.12 Å (6 O), In at 2.26 Å (5 O); H at 0.989 Å", "from_the_defect_Å": 0.99, "in_the_perfect_film": "Ga at 1.89 Å (5 O), Ga at 2.01 Å (6 O), In at 2.22 Å (5 O)", "moved_from_there_Å": 0.18, "initial-state_shift_in_r²SCAN_eV": 1.14, "of_which_the_change_from_the_perfect_film_eV": 1.5, "absorption_in_the_perfect_film": {"cross-section_in_Mb_at_every_0.5_eV_from_528_eV": {"r²SCAN, whole hole": "0.00 0.00 0.00 0.00 0.00 0.02 0.05 0.13 0.28 0.49 0.68 0.81 0.95 1.02 1.01 0.83 0.68 0.60 0.57 0.54 0.59 0.70 0.79 0.84 0.75 0.72 0.75 0.75 0.73 0.60 0.47 0.41 0.36 0.34 0.32 0.30 0.28 0.27 0.26 0.23 0.22", "r²SCAN, half a hole": "0.00 0.00 0.00 0.00 0.01 0.04 0.09 0.17 0.30 0.45 0.56 0.72 0.95 1.02 1.00 0.99 0.87 0.73 0.66 0.62 0.67 0.77 0.92 0.94 0.89 0.92 0.96 0.99 0.99 0.81 0.63 0.54 0.49 0.44 0.41 0.37 0.36 0.34 0.30 0.28 0.25", "LAK, whole hole": "0.00 0.00 0.00 0.00 0.00 0.02 0.06 0.14 0.29 0.49 0.66 0.78 0.90 0.98 0.98 0.84 0.70 0.60 0.53 0.49 0.54 0.65 0.73 0.79 0.74 0.69 0.72 0.72 0.70 0.61 0.50 0.42 0.36 0.34 0.32 0.29 0.27 0.27 0.25 0.22 0.21"}, "peaks_in_eV_(and_Mb)": {"r²SCAN, whole hole": "534.7 (1.03), 539.4 (0.84), 541.1 (0.75)", "r²SCAN, half a hole": "534.5 (1.02), 539.3 (0.96), 541.8 (1.01)", "LAK, whole hole": "534.8 (1.00), 539.5 (0.79), 541.2 (0.73)"}, "edge_eV": {"r²SCAN, whole hole": 531.92, "r²SCAN, half a hole": 531.82, "LAK, whole hole": 531.89}, "mean_energy_eV": {"r²SCAN, whole hole": 538.6, "r²SCAN, half a hole": 538.97, "LAK, whole hole": 538.61}}, "absorption_with_the_defect": {"cross-section_in_Mb_at_every_0.5_eV_from_528_eV": {"r²SCAN, whole hole": "0.00 0.00 0.00 0.00 0.00 0.00 0.00 0.00 0.00 0.01 0.03 0.10 0.29 0.53 0.72 0.83 1.02 1.22 1.32 1.18 1.00 0.81 0.73 0.79 0.85 0.88 0.88 0.85 0.79 0.75 0.78 0.74 0.61 0.44 0.36 0.35 0.33 0.28 0.25 0.22 0.23", "r²SCAN, half a hole": "0.00 0.00 0.00 0.00 0.00 0.00 0.00 0.00 0.00 0.02 0.06 0.15 0.28 0.44 0.55 0.69 0.84 0.92 0.96 1.03 1.01 0.90 0.83 0.79 0.86 1.01 1.11 1.07 1.03 1.11 1.21 1.16 0.90 0.62 0.52 0.51 0.45 0.37 0.31 0.29 0.29", "LAK, whole hole": "0.00 0.00 0.00 0.00 0.00 0.00 0.00 0.00 0.00 0.01 0.03 0.09 0.25 0.49 0.70 0.82 1.00 1.24 1.39 1.18 0.95 0.79 0.68 0.72 0.77 0.82 0.85 0.82 0.78 0.73 0.76 0.75 0.65 0.49 0.38 0.35 0.33 0.29 0.25 0.22 0.22"}, "peaks_in_eV_(and_Mb)": {"r²SCAN, whole hole": "536.9 (1.32), 540.7 (0.89)", "r²SCAN, half a hole": "537.7 (1.04), 541.1 (1.11), 543.1 (1.22)", "LAK, whole hole": "536.9 (1.39), 540.9 (0.85), 543.2 (0.77)"}, "edge_eV": {"r²SCAN, whole hole": 533.92, "r²SCAN, half a hole": 533.89, "LAK, whole hole": 534.0}, "mean_energy_eV": {"r²SCAN, whole hole": 539.74, "r²SCAN, half a hole": 540.46, "LAK, whole hole": 539.79}}, "change_from_the_perfect_film_eV": {"edge": {"r²SCAN, whole hole": 2.0, "r²SCAN, half a hole": 2.08, "LAK, whole hole": 2.11}, "mean energy": {"r²SCAN, whole hole": 1.14, "r²SCAN, half a hole": 1.48, "LAK, whole hole": 1.19}}, "run_times": ["r²SCAN ground state, with core levels and field gradients, in VASP, 2 runs (174 to 175 atoms): 726 to 770 s each on 16 vCPUs (AMD EPYC).", "r²SCAN single point with a core hole, and its absorption at that density, in VASP, 2 runs (174 to 175 atoms): 2,262 to 2,464 s each on 16 vCPUs (AMD EPYC).", "r²SCAN single point with half a core hole, and its absorption at that density, in VASP, 2 runs (174 to 175 atoms): 2,607 to 2,787 s each on 16 vCPUs (AMD EPYC, Intel Xeon).", "LAK single point with a core hole, and its absorption at that density, in VASP, 2 runs (174 to 175 atoms): 2,308 to 2,447 s each on 16 vCPUs (AMD EPYC).", "LAK ground state, with core levels and field gradients, in VASP, 2 runs (174 to 175 atoms): 837 to 1,434 s each on 16 vCPUs (AMD EPYC, Intel Xeon)."]}